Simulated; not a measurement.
{"formula": "Nb2V3B6", "space_group": "Cmmm", "property": "relaxed structure and formation energy", "method": {"name": "r²SCAN", "program": "dft", "known_error": "On alloys and other crystals with few anions or none in our tests, it missed measured formation enthalpies by 0.05 eV per atom and volumes by 1.5% on average. Its competing phases and elements may have used any of our builds. Put on one zero, their energies agreed within 0.13 meV per atom in nine of ten, but about one magnetic run in fifty ended in another state."}, "notes": ["A learned potential took the relaxation's first steps, and DFT finished it. No distortion of lower symmetry was looked for, except any that an order of spins or orbitals brings, so the crystal may be unstable against one.", "The hull is built from a list of measured and predicted phases of these elements, in the same method. Most of those were relaxed by a learned potential and then loosely by DFT, which in a few left the potential's cell as it was.", "In our tests the cohesive energies of 22 transition metals missed by 0.4 eV per atom on average, and a compound carries its elements' errors in proportion.", "The states at the Fermi level are averaged over about 0.1 eV.", "A label such as V1 counts that element's sites, in the structure's order.", "The formation energy is relative to bcc Nb, bcc V and α-rhombohedral B.", "Our list of phases has no other structure of this formula, so none was compared."], "structure": {"cell": {"a": 3.044, "b": 22.018, "c": 3.147}, "sites": [["Nb", "4i", 0, 0.3096, 0], ["V", "2c", 0.5, 0, 0.5], ["V", "4j", 0, 0.1104, 0.5], ["B", "4i", 0, 0.0392, 0], ["B", "4i", 0, 0.4194, 0], ["B", "4j", 0, 0.2275, 0.5]], "relaxed_in": "r²SCAN", "before_relaxation": {"source": "a calculated one from the Open Quantum Materials Database", "space_group": "Cmmm", "cell": {"a": 3.05, "b": 22.082, "c": 3.155}, "sites": [["Nb", "4i", 0, 0.3098, 0], ["V", "2c", 0.5, 0, 0.5], ["V", "4j", 0, 0.1103, 0.5], ["B", "4i", 0, 0.0391, 0], ["B", "4i", 0, 0.4197, 0], ["B", "4j", 0, 0.2276, 0.5]]}}, "values": {"formation_energy_eV_per_atom": -0.815, "energy_above_hull_meV_per_atom": 61, "cohesive_energy_eV_per_atom": 6.64, "band_gap_eV": 0.0, "states_at_fermi_level_per_eV_per_atom": 0.35, "unenhanced_sommerfeld_coefficient_mJ_per_K2_per_mol_of_atoms": 0.83, "density_g_per_cm3": 6.35, "volume_Å3_per_atom": 9.59, "magnetic_order": "none", "dimensions_of_bonding": 3, "is_polar": false, "nearest_neighbours_Å": {"B–B": 1.72, "V–B": 2.22, "Nb–B": 2.34}, "neighbours": {"Nb": "7 B (4 at 2.34, 2 at 2.40 and 1 at 2.42 Å), 4 V at 2.81 Å and 6 Nb (2 at 3.03, 2 at 3.04 and 2 at 3.15 Å)", "V1": "12 B (8 at 2.35 and 4 at 2.37 Å) and 8 V (4 at 2.87, 2 at 3.04 and 2 at 3.15 Å)", "V2": "7 B (2 at 2.22, 4 at 2.29 and 1 at 2.58 Å), 4 Nb at 2.81 Å and 6 V (2 at 2.87, 2 at 3.04 and 2 at 3.15 Å)", "B1": "3 B (1 at 1.72 and 2 at 1.77 Å) and 6 V (2 at 2.22 and 4 at 2.35 Å)", "B2": "2 B at 1.77 Å (118° apart), 6 V (4 at 2.29 and 2 at 2.37 Å) and 1 Nb at 2.42 Å", "B3": "2 B at 1.82 Å (114° apart), 6 Nb (4 at 2.34 and 2 at 2.40 Å) and 1 V at 2.58 Å"}, "lowest_mixture_of_other_formulas": [{"formula": "Nb3B4", "space_group": "Immm", "share_of_atoms": 0.424, "formation_energy_eV_per_atom": -0.837, "structure_is_from": "the Materials Project"}, {"formula": "VB", "space_group": "Cmcm", "share_of_atoms": 0.364, "formation_energy_eV_per_atom": -0.917, "structure_is_from": "the Materials Project"}, {"formula": "V3B4", "space_group": "P-4m2", "share_of_atoms": 0.212, "formation_energy_eV_per_atom": -0.882, "structure_is_from": "our own calculations"}], "energy_above_that_mixture_meV_per_atom": 61}, "notes_on_the_results": {"notes": ["No lower state came from starting with parallel or opposed spins."]}, "run_times": {"relaxation_and_ground_state": ["The learned potential PET-OMat, first guess at the structure, which DFT may not use (11 atoms): 7 s on 4 vCPUs (AMD EPYC).", "r²SCAN single point, 4 runs (11 atoms): from 9 s (495 k-points, light settings) to 19 s (960 k-points) on 4 vCPUs (AMD EPYC), summing to 49 s.", "r²SCAN single point, 8 runs (spin-polarised, light settings): from 6 s (11 atoms, 495 k-points) to 34 s (22 atoms, 240 k-points) on 16 vCPUs, summing to 1.9 min.", "r²SCAN relaxation (11 atoms, 480 k-points, 5 steps): 8 s on 16 vCPUs (Intel Xeon).", "r²SCAN single point with band energies (11 atoms, 585 k-points, bands at 463 k-points): 8 s on 16 vCPUs (AMD EPYC).", "Together these used 38 vCPU-minutes."]}}